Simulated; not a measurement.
{"formula": "CoAgZn6", "space_group": "P-6m2", "property": "relaxed structure and formation energy", "method": {"name": "r²SCAN", "program": "dft", "known_error": "On magnetic metals in our tests, it missed measured formation enthalpies by 0.08 eV per atom and volumes by 2% on average. Its competing phases and elements may have used any of our builds. Put on one zero, their energies agreed within 0.13 meV per atom in nine of ten, but about one magnetic run in fifty ended in another state."}, "notes": ["A learned potential took the relaxation's first steps, and DFT finished it. No distortion of lower symmetry was looked for, except any that an order of spins or orbitals brings, so the crystal may be unstable against one.", "The hull is built from a list of measured and predicted phases of these elements, in the same method. Most of those were relaxed by a learned potential and then loosely by DFT, which in a few left the potential's cell as it was.", "In our tests the cohesive energies of 22 transition metals missed by 0.4 eV per atom on average, and a compound carries its elements' errors in proportion.", "The states at the Fermi level are averaged over about 0.1 eV.", "A label such as Zn1 counts that element's sites, in the structure's order.", "The formation energy is relative to ferromagnetic fcc Co (lower in r²SCAN than its usual form), fcc Ag and hcp Zn.", "Our list of phases has no other structure of this formula, so none was compared.", "r²SCAN puts the magnetic metals Cr, Fe and Co too low in energy beside many of their compounds, so one that has been made can seem unstable, most of all where that element is among its competing phases. In our tests, the formation energies of CoSb, Co₂P, Zr₂Co, HfCo₂, FeGe, FeSi and Cr₃Si lay about 0.1 to 0.2 eV per atom above measured ones, but those of Pt's alloys with Cr or Fe (CrPt₃, FePt, FePt₃ and Fe₃Pt) lay about as far below.", "r²SCAN can give a metal moments that are too large, or that the real one lacks, and can choose the wrong order."], "caution": "Some of these results are doubtful; see the notes after them.", "values": {"formation_energy_eV_per_atom": 0.004, "energy_above_hull_meV_per_atom": 66, "cohesive_energy_eV_per_atom": 2.05, "band_gap_eV": 0.0, "states_at_fermi_level_per_eV_per_atom": 0.39, "unenhanced_sommerfeld_coefficient_mJ_per_K2_per_mol_of_atoms": 0.92, "density_g_per_cm3": 8.4, "volume_Å3_per_atom": 13.81, "magnetic_order": "antiferromagnetic", "kind_of_order_is_decided_in_this_method": false, "net_moment_μB_per_formula_unit": 0.0, "dimensions_of_bonding": 3, "is_polar": false, "nearest_neighbours_Å": {"Zn–Zn": 2.61, "Co–Zn": 2.62, "Ag–Zn": 2.68}, "neighbours": {"Co": "12 Zn (6 at 2.62 and 6 at 2.73 Å) [anticuboctahedron]", "Ag": "12 Zn (6 at 2.68 and 6 at 2.73 Å) [anticuboctahedron]", "Zn1": "8 Zn (2 at 2.66, 4 at 2.67 and 2 at 2.80 Å), 2 Ag at 2.68 Å and 2 Co at 2.73 Å [anticuboctahedron]", "Zn2": "8 Zn (2 at 2.61, 4 at 2.67 and 2 at 2.85 Å), 2 Co at 2.62 Å and 2 Ag at 2.73 Å [anticuboctahedron]"}, "shortest_distances_of_other_pairs_Å": {"Co–Ag": 3.81}, "lowest_mixture_of_other_formulas": [{"formula": "Co2Zn11", "space_group": "I-43m", "share_of_atoms": 0.677, "formation_energy_eV_per_atom": -0.065, "structure_is_from": "the Materials Project"}, {"formula": "Ag6Zn7", "space_group": "R-3m", "share_of_atoms": 0.271, "formation_energy_eV_per_atom": -0.052, "structure_is_from": "Alexandria"}, {"formula": "Co2Zn3", "space_group": "P4_132", "share_of_atoms": 0.052, "formation_energy_eV_per_atom": -0.069, "structure_is_from": "our own calculations"}], "energy_above_that_mixture_meV_per_atom": 66}, "structure": {"cell": {"a": 5.46, "c": 4.28}, "sites": [["Co", "1a", 0, 0, 0], ["Ag", "1d", "1/3", "2/3", 0.5], ["Zn", "3j", 0.5044, 0.4956, 0], ["Zn", "3k", 0.8406, 0.1594, 0.5]], "relaxed_in": "r²SCAN", "before_relaxation": {"source": "a calculated one from the Open Quantum Materials Database", "space_group": "P-6m2", "cell": {"a": 5.477, "c": 4.357}, "sites": [["Co", "1a", 0, 0, 0], ["Ag", "1d", "1/3", "2/3", 0.5], ["Zn", "3j", 0.5037, 0.4963, 0], ["Zn", "3k", 0.8405, 0.1595, 0.5]]}}, "notes_on_the_results": {"notes": ["The magnetic order is undecided, since the lowest states are too close to rank with confidence."]}, "run_times": {"relaxation_and_ground_state": ["The learned potential PET-OMat, first guess at the structure, which DFT may not use (8 atoms): 7 s on 4 vCPUs (Intel Xeon).", "r²SCAN single point, 6 runs (8 atoms): from 11 s (576 k-points, light settings) to 58 s (972 k-points, spin-polarised) on 4 vCPUs (Intel Xeon), summing to 3.4 min.", "r²SCAN single point, 6 runs (spin-polarised): from 11 s (16 atoms, 320 k-points, light settings) to 2.9 min (32 atoms, 196 k-points) on 16 vCPUs, summing to 6.8 min.", "r²SCAN relaxation, 6 runs (spin-polarised): from 24 s (8 atoms, 441 k-points, 5 steps) to 2.7 min (32 atoms, 196 k-points, 4 steps) on 16 vCPUs (Intel Xeon), summing to 6.7 min.", "r²SCAN relaxation, 2 runs (32 atoms, spin-polarised): 24 min (196 k-points, 4 steps) and 32 min (96 k-points, 6 steps) on 32 vCPUs (Intel Xeon).", "r²SCAN single point, 2 runs (32 atoms, 196 k-points, spin-polarised): 15 to 25 min each on 32 vCPUs (Intel Xeon).", "r²SCAN single point with band energies (16 atoms, 486 k-points, bands at 95 k-points, spin-polarised): 60 s on 16 vCPUs (Intel Xeon).", "Together these used 56 vCPU-hours."]}}